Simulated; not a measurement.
{"material": "amorphous SiO₂/largely crystalline HfO₂ with an oxide layer of 50% Ca and 50% Dy", "family": "dipole layers between amorphous silica and largely crystalline hafnia", "design": {"dopant": "Ca", "codopant": "Dy", "share": 50}, "added_cations_1e14_per_cm2": {"Ca": 3.63, "Dy": 3.63}, "method": "Learned potentials made this structure. NEP89 quenched the two films, and PET-MAD relaxed them, and then, with every mass set to 25 u, melted the middle of the stack at 5000 K, held it at 3200 K for 4.5 ps, cooled it to 1400 K in 9 ps and then to 100 K, and relaxed it. r²SCAN in our DFT code at 500 eV (PAW, Γ point, dipole correction) then relaxed it for up to 12 steps, towards 0.12 eV/Å. Atoms tagged 0 stayed where the potentials put them, and those tagged 2 moved as one body. The undoped stacks' and crystalline oxides' values were calculated beforehand in our DFT code, with the same PAW files. A threshold shift is the vacuum step of a blank, which is the same stack with a layer of HfO₂, less this stack's. The learned potential is poor for open 4f shells, so it melted Y in place of Dy, and only the DFT relaxation tells the two apart. There Dy is trivalent, with its 4f electrons held in the core, so their levels are left out of the gap.", "check_against_measurements": "This method missed its check: for six elements, differences between mean shifts were 0.32 V off, where 0.25 was allowed and predicting no change gives 0.44. That supports a large change's direction, and not its size. The other quantities are unchecked. No measured shift was compared for Ca. Measured with Dy alone, in other stacks: about −0.25 V from a 1 nm cap, of which an unknown share reached the interface (Van Elshocht et al., Journal of Vacuum Science and Technology B 27, 209, 2009).", "limits": "There is no silicon channel, gate metal or fixed charge, and the layer was put at the interface by hand. The potentials have no explicit long-range electrostatics. PET-MAD's energies favour large dipoles more than r²SCAN's do, so it probably exaggerates differences between layers. The slab's free faces can set its gap. The melt's height is fixed by an assumed volume for each oxide, which the added thickness mostly repeats.", "note": "This is one small glass. Its step scatters from glass to glass by 0.6 to 1.2 V, depending on the layer, so only the mean of many is a prediction. A state's shares are as our DFT code divides it among the atoms, and another division would give other shares.", "caution": "Some of these results are doubtful; see the notes after them.", "zero_of_the_shifts": "The blank only adds HfO₂ to HfO₂, which should shift nothing, yet its vacuum step lies 0.26 ± 0.05 V from that of the stack with no layer, for an unknown cause. So the zero of these shifts is unsure by about that much, and those from the blank were mostly more negative than the measured ones.", "threshold_shift_of_all_cells_V": {"mean": -0.68, "standard_error": 0.082, "cells": 128, "mean_from_the_stack_with_no_layer": -0.415}, "r2SCAN": {"vacuum_step_hafnia_less_silica_eV": -0.647, "slab_gap_eV": 3.611, "highest_filled_state_shares": {"O": 0.95, "Si": 0.0, "Hf": 0.05, "Dy": 0.0, "Ca": 0.0}, "lowest_empty_state_shares": {"O": 0.55, "Si": 0.07, "Hf": 0.03, "Dy": 0.15, "Ca": 0.19}, "threshold_shift_V": -0.1, "largest_force_left_eV_per_angstrom": 0.089, "dopants": {"Ca": {"effective_coordination_number": 4.71, "oxygen_bond_angstrom": 2.337, "share_of_its_oxygens_on_Si": 0.59, "share_of_its_oxygens_on_Hf": 0.47}, "Dy": {"effective_coordination_number": 4.72, "oxygen_bond_angstrom": 2.238, "share_of_its_oxygens_on_Si": 0.56, "share_of_its_oxygens_on_Hf": 0.44}}, "Si_O_Si_bridges": 42, "oxygens_on_one_Si": 12, "O_O_bonds": 0}, "structure_from_the_learned_potentials": {"cell_angstrom": [10.5, 10.5, 29.0], "elements": "O Si Si O Si Si O O O O O O O O Si Si O Si O O Si O Si O O O O O O O O O Si Si Si Si O Si O O O O O O O O O Si Si Si O O Si O Si Si Si O O Si O Si O O O O O O O O Si O O O O Hf O Hf Hf O O Hf O O Hf O O O O O O O O O Hf O O O O Hf Hf O Hf Hf Hf O O Hf O Hf O O Hf Hf Hf O Hf O Hf Hf O Hf O O O O O O O O O O O O Hf O O Hf O O Hf Hf O O Dy O Ca Dy Dy O O O Ca Ca Dy O O O O Ca O O", "tags": "001111010100100111101010100001111000001110011111100001000101111000001001212112212111211222221112121212211222212222211212111111122121111222211212111111111111111111", "positions_angstrom": [[3.792, 8.636, 7.693], [7.759, 6.128, 5.96], [9.423, 0.838, 9.139], [3.843, 1.985, 12.605], [10.092, 8.966, 8.661], [0.949, 2.022, 13.909], [2.529, 9.743, 5.764], [3.971, 5.258, 9.901], [0.84, 8.974, 7.567], [9.651, 7.433, 9.016], [9.82, 1.981, 8.095], [0.315, 0.647, 6.075], [10.453, 10.154, 9.898], [5.934, 2.507, 5.669], [5.158, 8.145, 8.434], [6.411, 9.422, 10.94], [10.381, 3.906, 11.573], [3.271, 0.765, 9.064], [7.797, 0.192, 18.249], [5.305, 6.587, 8.052], [0.778, 4.782, 12.604], [7.894, 6.068, 7.571], [3.53, 5.924, 11.359], [7.062, 10.428, 5.623], [6.125, 2.857, 9.987], [6.581, 5.103, 5.511], [7.075, 1.338, 7.821], [5.059, 8.904, 5.386], [7.426, 7.683, 5.551], [5.686, 8.255, 9.972], [3.285, 7.557, 11.27], [3.532, 9.82, 9.803], [8.951, 3.571, 10.873], [0.003, 4.905, 6.098], [1.467, 10.311, 6.848], [2.9, 5.617, 5.893], [6.392, 8.9, 7.691], [5.436, 4.038, 5.977], [4.649, 5.432, 12.381], [2.649, 10.072, 12.134], [9.057, 1.862, 10.414], [0.161, 3.307, 5.945], [8.515, 2.015, 5.772], [7.86, 3.534, 12.05], [1.156, 1.557, 12.345], [1.184, 3.676, 13.841], [2.731, 1.672, 10.294], [9.761, 4.449, 16.539], [6.08, 1.545, 9.106], [7.073, 1.446, 6.203], [10.377, 5.223, 7.697], [4.625, 1.343, 8.401], [3.629, 8.592, 6.057], [8.796, 4.774, 9.734], [6.535, 8.962, 6.052], [9.963, 1.967, 6.475], [4.356, 5.309, 8.316], [2.094, 5.272, 11.805], [9.2, 5.596, 5.377], [2.663, 1.199, 11.84], [5.128, 9.49, 11.985], [3.695, 9.128, 11.293], [8.892, 10.026, 8.229], [1.372, 5.433, 5.425], [4.016, 4.548, 5.306], [2.956, 5.472, 7.518], [5.168, 4.098, 7.592], [2.117, 0.875, 7.922], [1.966, 1.269, 14.905], [3.246, 7.139, 5.485], [9.157, 5.873, 8.55], [7.821, 3.822, 20.073], [4.3, 7.458, 23.694], [4.286, 3.892, 19.975], [0.803, 10.272, 23.65], [6.075, 10.147, 19.432], [4.322, 9.086, 19.954], [0.802, 3.653, 22.16], [4.303, 8.904, 22.172], [8.58, 4.711, 15.461], [6.054, 5.068, 21.678], [2.534, 5.22, 19.513], [6.184, 3.681, 18.054], [5.955, 8.966, 17.677], [4.302, 3.652, 22.162], [9.151, 4.105, 18.008], [2.627, 8.776, 17.887], [6.054, 10.318, 21.688], [0.802, 5.018, 23.635], [7.8, 10.272, 23.649], [7.804, 5.019, 23.635], [2.552, 5.066, 21.679], [9.945, 8.854, 17.825], [7.702, 1.774, 16.398], [2.592, 10.265, 19.346], [7.8, 2.214, 23.69], [5.599, 6.156, 17.554], [7.8, 7.459, 23.693], [2.495, 1.755, 19.465], [6.051, 6.314, 23.265], [7.164, 10.153, 16.331], [4.3, 2.212, 23.693], [0.802, 8.906, 22.175], [0.853, 2.459, 18.504], [7.753, 2.318, 18.433], [2.553, 2.538, 21.877], [9.552, 7.791, 21.883], [7.802, 8.905, 22.173], [9.551, 10.318, 21.693], [6.082, 5.223, 19.429], [6.051, 7.791, 21.882], [2.551, 10.319, 21.69], [9.551, 6.313, 23.265], [9.55, 1.071, 23.274], [2.552, 6.314, 23.265], [0.849, 9.303, 20.042], [9.377, 5.311, 19.683], [0.802, 2.214, 23.689], [9.511, 10.043, 19.433], [6.051, 1.067, 23.272], [0.824, 8.248, 15.62], [1.025, 7.58, 17.628], [2.767, 6.301, 17.602], [4.261, 0.503, 18.227], [0.734, 3.895, 20.035], [2.449, 3.786, 18.111], [9.588, 1.627, 19.225], [9.551, 2.539, 21.879], [4.306, 10.27, 23.646], [5.915, 3.085, 14.13], [4.303, 5.018, 23.635], [4.289, 6.414, 19.765], [0.661, 6.358, 19.265], [9.965, 1.368, 14.169], [4.389, 7.63, 18.18], [9.553, 5.066, 21.677], [6.05, 2.539, 21.878], [7.801, 3.653, 22.16], [2.552, 7.792, 21.882], [4.175, 3.021, 16.395], [4.297, 2.493, 18.409], [2.552, 1.069, 23.272], [7.809, 9.173, 20.125], [0.802, 7.458, 23.694], [9.653, 7.124, 14.901], [7.768, 6.344, 19.441], [9.549, 0.093, 12.064], [5.572, 3.51, 11.984], [4.395, 1.575, 14.757], [0.082, 5.884, 16.542], [8.673, 9.258, 15.314], [6.104, 1.641, 19.407], [8.108, 2.763, 14.305], [2.332, 4.469, 16.052], [0.216, 10.305, 15.961], [1.026, 0.537, 17.836], [5.742, 0.017, 15.13], [6.441, 0.297, 10.081], [0.034, 5.989, 13.35], [6.024, 4.472, 16.025], [0.359, 3.237, 16.467], [7.84, 9.259, 11.618]]}, "structure_after_r2SCAN": {"cell_angstrom": [10.5, 10.5, 29.0], "elements": "O Si Si O Si Si O O O O O O O O Si Si O Si O O Si O Si O O O O O O O O O Si Si Si Si O Si O O O O O O O O O Si Si Si O O Si O Si Si Si O O Si O Si O O O O O O O O Si O O O O Hf O Hf Hf O O Hf O O Hf O O O O O O O O O Hf O O O O Hf Hf O Hf Hf Hf O O Hf O Hf O O Hf Hf Hf O Hf O Hf Hf O Hf O O O O O O O O O O O O Hf O O Hf O O Hf Hf O O Dy O Ca Dy Dy O O O Ca Ca Dy O O O O Ca O O", "tags": "001111010100100111101010100001111000001110011111100001000101111000001001212112212111211222221112121212211222212222211212111111122121111222211212111111111111111111", "positions_angstrom": [[3.792, 8.636, 7.693], [7.759, 6.128, 5.96], [9.396, 0.84, 9.133], [3.746, 2.117, 12.557], [10.085, 8.971, 8.663], [0.823, 2.189, 13.807], [2.529, 9.743, 5.764], [3.975, 5.285, 9.908], [0.84, 8.974, 7.567], [9.652, 7.434, 9.016], [9.82, 1.981, 8.095], [0.315, 0.647, 6.075], [10.407, 10.16, 9.91], [5.934, 2.507, 5.669], [5.158, 8.145, 8.434], [6.37, 9.414, 10.941], [10.283, 3.96, 11.497], [3.264, 0.797, 9.058], [7.598, 0.448, 18.098], [5.305, 6.587, 8.052], [0.652, 4.916, 12.478], [7.894, 6.068, 7.571], [3.442, 6.004, 11.326], [7.062, 10.428, 5.623], [6.107, 2.86, 9.969], [6.581, 5.103, 5.511], [7.075, 1.338, 7.821], [5.059, 8.904, 5.386], [7.426, 7.683, 5.551], [5.669, 8.247, 9.97], [3.21, 7.634, 11.231], [3.514, 9.858, 9.792], [8.851, 3.585, 10.826], [0.003, 4.905, 6.098], [1.467, 10.311, 6.848], [2.9, 5.617, 5.893], [6.392, 8.9, 7.691], [5.436, 4.038, 5.977], [4.509, 5.529, 12.409], [2.61, 10.172, 12.114], [8.975, 1.867, 10.389], [0.161, 3.307, 5.945], [8.515, 2.015, 5.772], [7.754, 3.597, 11.99], [1.071, 1.653, 12.269], [1.064, 3.84, 13.722], [2.702, 1.728, 10.252], [9.564, 4.697, 16.357], [6.077, 1.541, 9.107], [7.073, 1.446, 6.203], [10.377, 5.223, 7.697], [4.625, 1.343, 8.401], [3.629, 8.592, 6.057], [8.717, 4.779, 9.686], [6.535, 8.962, 6.052], [9.963, 1.967, 6.475], [4.356, 5.309, 8.316], [1.976, 5.367, 11.667], [9.2, 5.596, 5.377], [2.587, 1.295, 11.804], [5.083, 9.509, 11.971], [3.637, 9.199, 11.291], [8.895, 10.028, 8.198], [1.372, 5.433, 5.425], [4.016, 4.548, 5.306], [2.956, 5.472, 7.518], [5.168, 4.098, 7.592], [2.117, 0.875, 7.922], [1.831, 1.462, 14.822], [3.246, 7.139, 5.485], [9.157, 5.873, 8.55], [7.605, 4.084, 19.886], [4.083, 7.739, 23.513], [4.076, 4.164, 19.792], [0.586, 10.553, 23.468], [5.879, 10.399, 19.264], [4.106, 9.366, 19.754], [0.585, 3.933, 21.978], [4.086, 9.185, 21.991], [8.408, 4.968, 15.252], [5.837, 5.348, 21.496], [2.33, 5.486, 19.338], [5.99, 3.947, 17.862], [5.761, 9.215, 17.51], [4.085, 3.932, 21.98], [8.917, 4.386, 17.809], [2.403, 9.041, 17.693], [5.837, 10.598, 21.506], [0.584, 5.298, 23.453], [7.583, 10.552, 23.467], [7.587, 5.3, 23.453], [2.335, 5.347, 21.497], [9.763, 9.13, 17.628], [7.546, 1.982, 16.24], [2.376, 10.538, 19.157], [7.582, 2.495, 23.509], [5.386, 6.418, 17.374], [7.582, 7.739, 23.511], [2.29, 2.025, 19.302], [5.834, 6.595, 23.083], [7.017, 10.358, 16.179], [4.083, 2.493, 23.511], [0.585, 9.186, 21.993], [0.652, 2.726, 18.338], [7.546, 2.575, 18.264], [2.336, 2.818, 21.696], [9.335, 8.072, 21.701], [7.585, 9.186, 21.992], [9.334, 10.598, 21.511], [5.878, 5.488, 19.249], [5.834, 8.072, 21.7], [2.334, 10.599, 21.508], [9.334, 6.593, 23.083], [9.333, 1.351, 23.092], [2.334, 6.594, 23.083], [0.64, 9.565, 19.86], [9.165, 5.57, 19.504], [0.585, 2.495, 23.508], [9.311, 10.321, 19.265], [5.834, 1.347, 23.09], [0.628, 8.452, 15.42], [0.822, 7.819, 17.446], [2.561, 6.56, 17.418], [4.022, 0.788, 17.978], [0.518, 4.16, 19.851], [2.236, 4.053, 17.933], [9.381, 1.901, 19.059], [9.334, 2.82, 21.697], [4.089, 10.551, 23.465], [5.778, 3.239, 14.036], [4.086, 5.298, 23.453], [4.079, 6.691, 19.585], [0.446, 6.612, 19.075], [9.838, 1.539, 14.052], [4.175, 7.897, 17.994], [9.336, 5.347, 21.495], [5.833, 2.819, 21.697], [7.584, 3.934, 21.978], [2.335, 8.073, 21.701], [3.982, 3.33, 16.228], [4.087, 2.765, 18.23], [2.335, 1.349, 23.091], [7.605, 9.435, 19.945], [0.585, 7.739, 23.512], [9.464, 7.318, 14.692], [7.559, 6.604, 19.266], [9.416, 0.141, 12.096], [5.458, 3.62, 11.924], [4.228, 1.777, 14.722], [-0.1, 6.119, 16.348], [8.512, 9.475, 15.12], [5.878, 1.894, 19.21], [7.972, 2.925, 14.22], [2.14, 4.744, 15.89], [0.033, 10.503, 15.836], [0.809, 0.799, 17.696], [5.6, 0.215, 14.985], [6.433, 0.285, 10.074], [-0.094, 6.164, 13.149], [5.824, 4.754, 15.837], [0.149, 3.478, 16.297], [7.791, 9.222, 11.622]]}, "notes_on_the_results": {"known_limit": "Where our DFT code holds a lanthanide's 4f shell in the core, it uses pslibrary's PAW files with an added f projector. That projector was set by agreement with VASP, so a repeat in VASP isn't wholly independent. "}, "run_times": ["melt and quench of 2 cells with the learned potential PET-MAD, 64 runs (162 atoms): 2,986 to 5,353 s each on 4 vCPUs (AMD EPYC, Intel Xeon).", "r²SCAN relaxation in our DFT code, 128 runs (162 atoms): 137 to 1,012 s each on 16 vCPUs (AMD EPYC, Intel Xeon).", "HSE06 single point in our DFT code, 4 runs (162 atoms): 480 to 729 s each on 16 vCPUs (AMD EPYC)."]}